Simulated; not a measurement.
{"formula": "C11H16O5", "space_group": "P-1", "property": "electric field gradients and quadrupole couplings", "method": {"name": "r²SCAN+rVV10", "program": "dft", "known_error": "In our tests on 74 crystals, 83 quadrupole couplings of various elements lay typically 10% from the measured ones, and within 25% four times in five, though small ones can be far off."}, "notes": ["The gradients are for atoms at rest. Vzz is the tensor's principal value of largest size. A coupling is the size of eQVzz/h, for the isotope's tabulated quadrupole moment Q (Stone, IAEA, INDC(NDS)-0833, 2021). A site's number counts its element's sites in the structure's order.", "Our tests had no ²H. Where water or a CH₃, NH₃ or NH₄ group turns, a measured coupling is an average, and can be far smaller.", "The remaining notes are on the crystal's structure and ground state.", "In a crystal of molecules, the gap in r²SCAN+rVV10 was typically 35 to 45% narrower than by G₀W₀ in our tests."], "caution": "Some of these results are doubtful; see the notes after them.", "values": {"sites": {"C1": {"Vzz_1e21_V_per_m2": 0.28, "asymmetry": 0.9}, "C2": {"Vzz_1e21_V_per_m2": 5.59, "asymmetry": 0.09}, "C3": {"Vzz_1e21_V_per_m2": 0.28, "asymmetry": 0.58}, "C4": {"Vzz_1e21_V_per_m2": 0.78, "asymmetry": 0.22}, "C5": {"Vzz_1e21_V_per_m2": -0.98, "asymmetry": 0.82}, "C6": {"Vzz_1e21_V_per_m2": -0.97, "asymmetry": 0.7}, "C7": {"Vzz_1e21_V_per_m2": -0.63, "asymmetry": 0.71}, "C8": {"Vzz_1e21_V_per_m2": 4.06, "asymmetry": 0.84}, "C9": {"Vzz_1e21_V_per_m2": -0.58, "asymmetry": 0.98}, "C10": {"Vzz_1e21_V_per_m2": 0.9, "asymmetry": 0.79}, "C11": {"Vzz_1e21_V_per_m2": 4.28, "asymmetry": 0.82}, "H1": {"Vzz_1e21_V_per_m2": 2.67, "asymmetry": 0.04, "isotope": "2H", "quadrupole_coupling_size_MHz": 0.184, "highest_NQR_line_MHz": 0.14}, "H2": {"Vzz_1e21_V_per_m2": 2.75, "asymmetry": 0.02, "isotope": "2H", "quadrupole_coupling_size_MHz": 0.19, "highest_NQR_line_MHz": 0.143}, "H3": {"Vzz_1e21_V_per_m2": 2.63, "asymmetry": 0.02, "isotope": "2H", "quadrupole_coupling_size_MHz": 0.182, "highest_NQR_line_MHz": 0.137}, "H4": {"Vzz_1e21_V_per_m2": 2.66, "asymmetry": 0.04, "isotope": "2H", "quadrupole_coupling_size_MHz": 0.184, "highest_NQR_line_MHz": 0.14}, "H5": {"Vzz_1e21_V_per_m2": 2.62, "asymmetry": 0.01, "isotope": "2H", "quadrupole_coupling_size_MHz": 0.181, "highest_NQR_line_MHz": 0.136}, "H6": {"Vzz_1e21_V_per_m2": 2.77, "asymmetry": 0.02, "isotope": "2H", "quadrupole_coupling_size_MHz": 0.191, "highest_NQR_line_MHz": 0.144}, "H7": {"Vzz_1e21_V_per_m2": 2.74, "asymmetry": 0.04, "isotope": "2H", "quadrupole_coupling_size_MHz": 0.189, "highest_NQR_line_MHz": 0.144}, "H8": {"Vzz_1e21_V_per_m2": 2.69, "asymmetry": 0.02, "isotope": "2H", "quadrupole_coupling_size_MHz": 0.186, "highest_NQR_line_MHz": 0.14}, "H9": {"Vzz_1e21_V_per_m2": 2.71, "asymmetry": 0.03, "isotope": "2H", "quadrupole_coupling_size_MHz": 0.187, "highest_NQR_line_MHz": 0.142}, "H10": {"Vzz_1e21_V_per_m2": 2.76, "asymmetry": 0.02, "isotope": "2H", "quadrupole_coupling_size_MHz": 0.191, "highest_NQR_line_MHz": 0.144}, "H11": {"Vzz_1e21_V_per_m2": 2.82, "asymmetry": 0.01, "isotope": "2H", "quadrupole_coupling_size_MHz": 0.195, "highest_NQR_line_MHz": 0.147}, "H12": {"Vzz_1e21_V_per_m2": 2.21, "asymmetry": 0.18, "isotope": "2H", "quadrupole_coupling_size_MHz": 0.153, "highest_NQR_line_MHz": 0.122}, "H13": {"Vzz_1e21_V_per_m2": 2.8, "asymmetry": 0.01, "isotope": "2H", "quadrupole_coupling_size_MHz": 0.194, "highest_NQR_line_MHz": 0.146}, "H14": {"Vzz_1e21_V_per_m2": 2.72, "asymmetry": 0.02, "isotope": "2H", "quadrupole_coupling_size_MHz": 0.188, "highest_NQR_line_MHz": 0.142}, "H15": {"Vzz_1e21_V_per_m2": 2.62, "asymmetry": 0.05, "isotope": "2H", "quadrupole_coupling_size_MHz": 0.181, "highest_NQR_line_MHz": 0.138}, "H16": {"Vzz_1e21_V_per_m2": 2.18, "asymmetry": 0.17, "isotope": "2H", "quadrupole_coupling_size_MHz": 0.151, "highest_NQR_line_MHz": 0.119}, "O1": {"Vzz_1e21_V_per_m2": -17.1, "asymmetry": 0.31, "Vzz_axis": "at 90° to its shortest bond (to C)", "isotope": "17O", "quadrupole_coupling_size_MHz": 10.6, "highest_NQR_line_MHz": 3.13}, "O2": {"Vzz_1e21_V_per_m2": 12.4, "asymmetry": 0.24, "Vzz_axis": "at 46° to the line to its nearest atom, an H", "isotope": "17O", "quadrupole_coupling_size_MHz": 7.7, "highest_NQR_line_MHz": 2.28}, "O3": {"Vzz_1e21_V_per_m2": -13.0, "asymmetry": 0.35, "Vzz_axis": "at 87° to its shortest bond (to C)", "isotope": "17O", "quadrupole_coupling_size_MHz": 8.07, "highest_NQR_line_MHz": 2.37}, "O4": {"Vzz_1e21_V_per_m2": -13.2, "asymmetry": 0.26, "Vzz_axis": "at 87° to its shortest bond (to C)", "isotope": "17O", "quadrupole_coupling_size_MHz": 8.2, "highest_NQR_line_MHz": 2.43}, "O5": {"Vzz_1e21_V_per_m2": 12.3, "asymmetry": 0.13, "Vzz_axis": "at 46° to the line to its nearest atom, an H", "isotope": "17O", "quadrupole_coupling_size_MHz": 7.6, "highest_NQR_line_MHz": 2.27}}}, "structure": {"cell": {"a": 6.774, "b": 8.932, "c": 9.501, "alpha": 98.08, "beta": 104.15, "gamma": 104.46}, "sites": [["C", "2i", 0.0064, 0.2876, 0.1532], ["C", "2i", 0.0569, 0.697, 0.0085], ["C", "2i", 0.1034, 0.2623, 0.9174], ["C", "2i", 0.111, 0.8125, 0.6363], ["C", "2i", 0.1547, 0.3565, 0.8032], ["C", "2i", 0.1805, 0.7993, 0.7976], ["C", "2i", 0.19, 0.2145, 0.1653], ["C", "2i", 0.2871, 0.9022, 0.5831], ["C", "2i", 0.2925, 0.2695, 0.0476], ["C", "2i", 0.2921, 0.2873, 0.7244], ["C", "2i", 0.3798, 0.3834, 0.6253], ["H", "2i", 0.0162, 0.1308, 0.3848], ["H", "2i", 0.0071, 0.3546, 0.7233], ["H", "2i", 0.0252, 0.1372, 0.8599], ["H", "2i", 0.0449, 0.6943, 0.563], ["H", "2i", 0.0705, 0.4107, 0.2173], ["H", "2i", 0.1264, 0.0851, 0.1374], ["H", "2i", 0.2004, 0.1695, 0.6557], ["H", "2i", 0.2388, 0.4795, 0.8599], ["H", "2i", 0.255, 0.9181, 0.8692], ["H", "2i", 0.3017, 0.7376, 0.8119], ["H", "2i", 0.3031, 0.2464, 0.2758], ["H", "2i", 0.345, 0.9754, 0.4114], ["H", "2i", 0.3912, 0.1981, 0.018], ["H", "2i", 0.394, 0.3925, 0.0878], ["H", "2i", 0.4294, 0.2709, 0.8024], ["H", "2i", 0.4333, 0.6037, 0.4987], ["O", "2i", 0.2117, 0.6598, 0.0685], ["O", "2i", 0.2202, 0.9256, 0.4479], ["O", "2i", 0.3342, 0.5045, 0.6005], ["O", "2i", 0.4747, 0.9487, 0.6582], ["O", "2i", 0.5097, 0.3266, 0.5669]], "relaxed_in": "r²SCAN+rVV10", "starting_structure": "a measured one from the Crystallography Open Database"}, "ground_state": {"method": "r²SCAN+rVV10", "program": "dft", "energy_above_hull_meV_per_atom": 122, "magnetic_order": "none"}, "notes_on_the_results": {"notes": ["By Löwdin's projections, O1's p orbital along the axis of Vzz holds 1.84 electrons, and the two across it 1.45 each on average; O3's p orbital along the axis of Vzz holds 1.80 electrons, and the two across it 1.50 each on average; O4's p orbital along the axis of Vzz holds 1.80 electrons, and the two across it 1.49 each on average. These counts move charge from anions to cations, so they compare only between sites with like neighbours, and to about 0.03 electron. In our tests such counts followed large changes of a gradient, but not always those of about 10%.", "Where the asymmetry is near 1, Vzz's sign and axis say little.", "The remaining notes are on the crystal's structure and ground state.", "Its volume ends 10% smaller than in the measured structure from which it began. The calculation leaves out thermal and zero-point expansion."]}, "run_times": {"this_property": ["r²SCAN+rVV10 single point with electric field gradients (64 atoms, 90 k-points): 32 s on 16 vCPUs (Intel Xeon).", "r²SCAN+rVV10 single point (64 atoms, 90 k-points): 52 s on 16 vCPUs (Intel Xeon).", "Together these used 22 vCPU-minutes."]}}